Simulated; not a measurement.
{"formula": "Zr2FePdBi2", "space_group": "I-42d", "property": "infrared spectrum", "method": {"name": "r²SCAN, from the harmonic vibrations at Γ and the Born charges", "program": "dft", "known_error": "In our tests of r²SCAN on 200 measured infrared and Raman lines of 41 crystals, half of the frequencies were within 1.6% and nine in ten within 7%, soft ones worst, but no intensity was compared with a measurement."}, "notes": ["By symmetry, the optical modes are 2A1 + 4B1, seen in Raman spectra alone; 5B2 + 9E, seen in both Raman and infrared spectra; and 4A2, seen in neither.", "Only a few kinds of bond are examined in naming a mode's motion, so it may also stretch others.", "The lines are at their harmonic, transverse frequencies. Stability away from Γ wasn't calculated. Intensities are areas, averaged over directions and for a mole of the formula as it's written. A relative one has the largest as 100, and is null where symmetry forbids the line. Brackets give the direction of the field that is absorbed. Only the main shares of the kinetic energy are given.", "The values leave out spin–orbit coupling.", "The remaining notes are on the crystal's structure and ground state.", "r²SCAN puts the magnetic metals Cr, Fe and Co too low in energy beside many of their compounds, so one that has been made can seem unstable, most of all where that element is among its competing phases."], "caution": "The crystal's structure or ground state is in some doubt; see the notes after the results.", "structure": {"cell": {"a": 6.357, "c": 12.594}, "sites": [["Zr", "8d", 0.2371, 0.25, 0.125], ["Fe", "4a", 0, 0, 0], ["Pd", "4b", 0, 0, 0.5], ["Bi", "8d", 0.7626, 0.25, 0.125]], "relaxed_in": "r²SCAN", "starting_structure": "a calculated one from the Open Quantum Materials Database"}, "values": {"infrared_active_lines": 14, "strongest_line_cm-1": 231, "its_intensity_km_per_mol": 1532, "total_intensity_km_per_mol": 3438, "highest_polar_longitudinal_frequency_cm-1": 267, "lines": [{"frequency_cm-1": 74, "symmetry": "B2 (∥ c)", "relative_intensity": 3, "raman_active": true, "kinetic_energy": "Bi 71%, Zr 21%"}, {"frequency_cm-1": 75, "symmetry": "A2", "relative_intensity": null, "raman_active": false, "kinetic_energy": "Bi 72%, Zr 28%"}, {"frequency_cm-1": 78, "symmetry": "E (⊥ c)", "relative_intensity": 0, "raman_active": true, "kinetic_energy": "Bi 73%, Zr 17%"}, {"frequency_cm-1": 82, "symmetry": "B1", "relative_intensity": null, "raman_active": true, "kinetic_energy": "Bi 75%, Zr 18%"}, {"frequency_cm-1": 85, "symmetry": "A1", "relative_intensity": null, "raman_active": true, "kinetic_energy": "Bi 78%, Zr 22%"}, {"frequency_cm-1": 87, "symmetry": "A2", "relative_intensity": null, "raman_active": false, "kinetic_energy": "Bi 78%, Zr 22%"}, {"frequency_cm-1": 104, "symmetry": "E (⊥ c)", "relative_intensity": 0, "raman_active": true, "kinetic_energy": "Bi 85%"}, {"frequency_cm-1": 140, "symmetry": "B2 (∥ c)", "relative_intensity": 5, "raman_active": true, "kinetic_energy": "Pd 54%, Zr 35%", "motion": "stretches Pd–Bi"}, {"frequency_cm-1": 142, "symmetry": "B1", "relative_intensity": null, "raman_active": true, "kinetic_energy": "Pd 71%, Zr 25%", "motion": "stretches Pd–Bi"}, {"frequency_cm-1": 144, "symmetry": "E (⊥ c)", "relative_intensity": 0, "raman_active": true, "kinetic_energy": "Pd 66%, Zr 26%", "motion": "stretches Pd–Bi"}, {"frequency_cm-1": 150, "symmetry": "E (⊥ c)", "relative_intensity": 26, "raman_active": true, "kinetic_energy": "Zr 81%"}, {"frequency_cm-1": 161, "symmetry": "E (⊥ c)", "relative_intensity": 3, "raman_active": true, "kinetic_energy": "Bi 41%, Pd 36%, Zr 21%", "motion": "stretches Pd–Bi"}, {"frequency_cm-1": 165, "symmetry": "B2 (∥ c)", "relative_intensity": 0, "raman_active": true, "kinetic_energy": "Zr 57%, Bi 38%"}, {"frequency_cm-1": 177, "symmetry": "E (⊥ c)", "relative_intensity": 0, "raman_active": true, "kinetic_energy": "Pd 38%, Zr 36%, Fe 19%"}, {"frequency_cm-1": 186, "symmetry": "A2", "relative_intensity": null, "raman_active": false, "kinetic_energy": "Zr 72%, Bi 28%"}, {"frequency_cm-1": 188, "symmetry": "B2 (∥ c)", "relative_intensity": 20, "raman_active": true, "kinetic_energy": "Fe 43%, Bi 24%, Zr 20%", "motion": "stretches Fe–Bi"}, {"frequency_cm-1": 196, "symmetry": "B1", "relative_intensity": null, "raman_active": true, "kinetic_energy": "Zr 57%, Bi 24%, Pd 19%"}, {"frequency_cm-1": 197, "symmetry": "E (⊥ c)", "relative_intensity": 1, "raman_active": true, "kinetic_energy": "Zr 62%, Pd 19%, Bi 19%"}, {"frequency_cm-1": 203, "symmetry": "A2", "relative_intensity": null, "raman_active": false, "kinetic_energy": "Zr 77%, Bi 23%"}, {"frequency_cm-1": 204, "symmetry": "A1", "relative_intensity": null, "raman_active": true, "kinetic_energy": "Zr 78%, Bi 22%"}, {"frequency_cm-1": 209, "symmetry": "B2 (∥ c)", "relative_intensity": 48, "raman_active": true, "kinetic_energy": "Zr 42%, Fe 39%, Pd 16%"}, {"frequency_cm-1": 212, "symmetry": "E (⊥ c)", "relative_intensity": 16, "raman_active": true, "kinetic_energy": "Fe 76%, Zr 18%", "motion": "stretches Fe–Bi"}, {"frequency_cm-1": 231, "symmetry": "E (⊥ c)", "relative_intensity": 100, "raman_active": true, "kinetic_energy": "Fe 82%", "motion": "stretches Fe–Bi"}, {"frequency_cm-1": 234, "symmetry": "B1", "relative_intensity": null, "raman_active": true, "kinetic_energy": "Fe 95%", "motion": "stretches Fe–Bi"}]}, "ground_state": {"method": "r²SCAN", "program": "dft", "energy_above_hull_meV_per_atom": 54, "magnetic_order": "none"}, "notes_on_the_results": {"notes": ["The Born charges, as means over directions and each element's atoms, are 3.12 for Zr, −6.76 for Fe, −3.15 for Pd and 1.84 for Bi. A line's dipole needn't follow from the mean Born charges, since their principal values run from 2.15 to 4.24 for Zr.", "The remaining notes are on the crystal's structure and ground state.", "Spin–orbit coupling narrows the gap in r²SCAN little, if at all. In our tests on such compounds of Pb, Bi or Po, that gap was typically 20 to 30% narrower than HSE06's, which may itself be too wide."]}, "run_times": {"this_property": ["r²SCAN DFPT Γ-point phonons, permittivity and Born charges with their ground state (12 atoms, 5×5×5 k-mesh, further k-points of its own for the field's response): 73 s on 16 vCPUs (AMD EPYC)."]}}